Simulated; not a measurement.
{"formula": "RbBiCr4O14", "space_group": "P2_1/c", "property": "spin–orbit splittings at the band edges", "method": {"name": "r²SCAN with spin–orbit coupling", "program": "dft", "known_error": "In our tests on 11 semiconductors with no atom heavier than tellurium, r²SCAN's split-off energies were typically 5% under the measured ones (in Carrier and Wei, arXiv:cond-mat/0403409), while its gaps are usually too narrow, and its spin splittings have had only one test against measurement (Sakano et al., arXiv:1205.3005)."}, "notes": ["The bands, and so the gap, were made self-consistent with spin–orbit coupling, with no atom moved.", "The crystal has an inversion, which with time reversal keeps every level twofold, so no band's spins are split.", "Coordinates of k are in the reciprocal axes of the conventional cell."], "values": {"r²SCAN_gap_without_the_coupling_eV": 2.45, "r²SCAN_gap_with_the_coupling_eV": 2.39, "valence_top_at": "zone-boundary point k = (0.5, 0.5, −0.5)", "conduction_bottom_at": "zone-boundary point k = (0.5, 0, 0)", "valence_spin_splitting_meV": 0, "valence_spin_splitting_coefficient_α_eV_Å": 0, "conduction_spin_splitting_meV": 0, "conduction_spin_splitting_coefficient_α_eV_Å": 0}, "structure": {"cell": {"a": 8.88, "b": 17.04, "c": 8.3, "beta": 91.71}, "sites": [["Rb", "4e", -0.0029, 0.1234, 0.2639], ["Bi", "4e", 0.4913, 0.1245, 0.2911], ["Cr", "4e", 0.2341, 0.0518, 0.6315], ["Cr", "4e", 0.2695, 0.7033, 0.8377], ["Cr", "4e", 0.2846, 0.1845, 0.9159], ["Cr", "4e", 0.2984, 0.5589, 0.5871], ["O", "4e", 0.0566, 0.0476, 0.6387], ["O", "4e", 0.1267, 0.7066, 0.9466], ["O", "4e", 0.126, 0.2217, 0.8736], ["O", "4e", 0.1637, 0.5176, 0.4907], ["O", "4e", 0.2243, 0.6444, 0.6706], ["O", "4e", 0.2794, 0.1, 0.4705], ["O", "4e", 0.3035, 0.5369, 0.1335], ["O", "4e", 0.2933, 0.1607, 0.1086], ["O", "4e", 0.308, 0.7071, 0.2755], ["O", "4e", 0.3096, 0.1007, 0.7994], ["O", "4e", 0.3663, 0.5016, 0.7269], ["O", "4e", 0.4099, 0.6643, 0.9348], ["O", "4e", 0.4172, 0.2449, 0.8711], ["O", "4e", 0.4299, 0.5839, 0.4642]], "relaxed_in": "r²SCAN", "starting_structure": "a measured one from the Crystallography Open Database"}, "ground_state": {"method": "r²SCAN", "program": "dft", "energy_above_hull_meV_per_atom": 1, "magnetic_order": "none"}, "notes_on_the_results": {"notes": ["Without the coupling, neither edge is a threefold level that lies clear of the other bands, so no split-off energy is given.", "The remaining notes are on the crystal's structure and ground state.", "Without spin–orbit coupling, a wide gap in r²SCAN of an oxide of Bi is typically within about 10% of the measured edge of absorption."]}, "run_times": {"this_property": ["r²SCAN+SOC single point with band energies (80 atoms, 8 k-points, with a search for the band edges over many further k-points): 85 s on 16 vCPUs (AMD EPYC)."]}}